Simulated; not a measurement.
{"formula": "V(SO4)2", "space_group": "P1", "property": "orbital make-up of the electronic states", "method": {"name": "r²SCAN+U (U = 1 eV on V), with Löwdin's projections of the states", "program": "our DFT code", "known_error": "In our tests on eleven compounds of Cr to Ni, VASP's U, which acts on other orbitals than our DFT code's, gave the d states 1 to 9 points more of the valence edge, in one made the lowest empty state another band's, and moved the d states' centre up by up to 0.4 eV and the anion's p down by up to 0.6 in the five where those were compared, while another choice of orbitals often changes a share by 10 to 60% of itself."}, "notes": ["Our DFT code projects the states on free atoms' orbitals, made orthogonal by Löwdin's method, and our own script averages over energy, so counts and shares are approximate.", "A shell's centre is the mean energy of the middle 80% of its filled states, over all its element's atoms, and its marks are the means around their 10% and 90% points. Its count includes its share of the bonds, so a formally empty shell has one too.", "What a shell has below the lowest energy that is counted, as in the 2s bands of N, O and F, is left out, so its count can be short.", "Energies are from the valence-band top, and states are counted down to −12 eV. A shell may have gaps between its marks, so its centre is a mean and needn't be a level. Weight in a distant band can pull a mark far out, and the centre too.", "The U lowers the filled states of the shell that it acts on and raises the empty ones, so these figures depend on its size.", "The shares of the highest filled and the lowest empty state are means over any states that are degenerate with them. Those within 0.3 eV can differ, since a flatter band nearby can outweigh that state.", "The rest of the states lies in shells that aren't named, such as most elements' outer s, or in no orbital, as between the atoms. Most metals' empty p shells aren't projected on, so their neighbours' counts and shares take in part of that weight.", "The remaining notes are on the crystal's structure and ground state.", "r²SCAN+U can choose the wrong magnetic order, or give one to a crystal that really has none.", "A U can give moments to a compound with one d electron that really has none, as it does the metal SrVO₃, and VO₂, whose ions really pair.", "With a U, an order of the d orbitals can distort a crystal far more than it really does."], "caution": "The crystal's structure or ground state is in some doubt; see the notes after the results.", "values": {"filled_shells": {"V 3d": {"electrons_per_atom": 2.9, "centre_eV": -3.55, "lower_mark_eV": -8.6, "upper_mark_eV": -0.2}, "S 3p": {"electrons_per_atom": 1.2, "centre_eV": -6.73, "lower_mark_eV": -8.5, "upper_mark_eV": -3.0}, "O 2p": {"electrons_per_atom": 4.8, "centre_eV": -3.61, "lower_mark_eV": -8.1, "upper_mark_eV": -1.0}}, "shares_within_0.3_eV_of_the_valence_band_top_percent": {"O 2p": 49, "V 3d": 48, "S 3p": 1, "the rest": 3}, "shares_within_0.3_eV_of_the_conduction_band_bottom_percent": {"V 3d": 74, "O 2p": 22, "S 3p": 1, "the rest": 3}, "shares_of_the_highest_filled_state_percent": {"V 3d": 49, "O 2p": 48, "S 3p": 1, "the rest": 3}, "shares_of_the_lowest_empty_state_percent": {"V 3d": 75, "O 2p": 20, "S 3p": 1, "the rest": 3}, "other_spins_edge_below_the_valence_band_top_eV": 0.55, "other_spins_edge_above_the_conduction_band_bottom_eV": 0.93, "top_and_bottom_have_opposite_spins": false}, "structure": {"cell": {"a": 8.059, "b": 8.117, "c": 8.723, "alpha": 63.12, "beta": 62.57, "gamma": 60.45}, "sites": [["V", "1a", 0, 0, 0], ["V", "1a", 0.1971, 0.2179, 0.3953], ["V", "1a", 0.5061, 0.5152, 0.4827], ["S", "1a", 0.108, 0.8209, 0.6798], ["S", "1a", 0.3127, 0.6162, 0.186], ["S", "1a", 0.4012, 0.121, 0.686], ["S", "1a", 0.5992, 0.9053, 0.177], ["S", "1a", 0.8084, 0.4125, 0.6849], ["S", "1a", 0.8827, 0.3309, 0.1823], ["O", "1a", 0.0044, 0.3986, 0.5365], ["O", "1a", 0.0219, 0.3158, 0.2617], ["O", "1a", 0.0606, 0.0253, 0.5564], ["O", "1a", 0.0702, 0.8485, 0.8599], ["O", "1a", 0.1063, 0.7553, 0.1758], ["O", "1a", 0.2498, 0.0648, 0.858], ["O", "1a", 0.3196, 0.4112, 0.2318], ["O", "1a", 0.3213, 0.631, 0.3492], ["O", "1a", 0.3296, 0.7113, 0.6208], ["O", "1a", 0.3533, 0.108, 0.5409], ["O", "1a", 0.3553, 0.3364, 0.648], ["O", "1a", 0.3916, 0.0272, 0.2631], ["O", "1a", 0.4684, 0.6554, 0.0272], ["O", "1a", 0.6031, 0.0012, 0.6755], ["O", "1a", 0.6211, 0.9084, 0.0054], ["O", "1a", 0.6388, 0.699, 0.3101], ["O", "1a", 0.6802, 0.38, 0.6224], ["O", "1a", 0.6858, 0.339, 0.3286], ["O", "1a", 0.7121, 0.5986, 0.7162], ["O", "1a", 0.7426, 0.975, 0.1716], ["O", "1a", 0.8455, 0.2386, 0.8454], ["O", "1a", 0.8728, 0.49, 0.0226], ["O", "1a", 0.9626, 0.1341, 0.1516], ["O", "1a", 0.9904, 0.7234, 0.7039]], "relaxed_in": "r²SCAN+U (U = 1 eV on V)", "starting_structure": "a calculated one from the Materials Project"}, "ground_state": {"method": "r²SCAN+U", "program": "our DFT code", "energy_above_hull_meV_per_atom": 27, "magnetic_order": "ferromagnetic"}, "notes_on_the_results": {"notes": ["The remaining notes are on the crystal's structure and ground state.", "The crystal's relaxation began in space group R3 with 33 atoms in the primitive cell, and didn't keep that symmetry.", "The crystal lies 27 meV per atom above another structure of this formula, one from the Materials Project in space group Pbca.", "The electrons with a U may settle in several states, and this is the lowest that a search found in this cell."]}, "run_times": {"this_property": ["Our DFT code, r²SCAN+U single point with density of states (33 atoms, 100 k-points, 576-point k-mesh for the density of states, spin-polarised): 11 min on 16 vCPUs (AMD EPYC)."]}}